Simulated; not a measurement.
{"formula": "Mg2AgBi", "space_group": "P4/mmm", "property": "orbital make-up of the electronic states", "method": {"name": "r²SCAN, with Löwdin's projections of the states", "program": "our DFT code", "known_error": "In our tests on 61 crystals, our DFT code and VASP agreed within 0.05 eV on a centre and 1 point on a share nine times in ten, but another choice of orbitals often changes a share by 10 to 60% of itself, and typically moves a centre by 0.1 eV, or by 0.3 for an early metal's d and 0.7 for a metal's p."}, "notes": ["Our DFT code projects the states on free atoms' orbitals, made orthogonal by Löwdin's method, and our own script averages over energy, so counts and shares are approximate.", "A shell's centre is the mean energy of the middle 80% of its filled states, over all its element's atoms, and its marks are the means around their 10% and 90% points. Its count includes its share of the bonds, so a formally empty shell has one too.", "Energies are from the Fermi level, and states are counted down to −12 eV, or −17 for Bi 6s and Bi 6p. A shell may have gaps between its marks, so its centre is a mean and needn't be a level. Weight in a distant band can pull a mark far out, and the centre too.", "Densities of states are of both spins, and are converged to about 5%, except beside narrow peaks and in dips. Those at the Fermi level are averaged over about 0.1 eV, so beside a steep edge they take in its tail.", "These states are calculated without spin–orbit coupling, which would split Bi 6p."], "caution": "Some of these results are doubtful; see the notes after them.", "structure": {"cell": {"a": 4.599, "c": 4.174}, "sites": [["Mg", "2e", 0, 0.5, 0.5], ["Ag", "1a", 0, 0, 0], ["Bi", "1c", 0.5, 0.5, 0]], "relaxed_in": "r²SCAN", "starting_structure": "a calculated one from the Alexandria database"}, "values": {"filled_shells": {"Ag 4d": {"electrons_per_atom": 9.9, "centre_eV": -5.27, "lower_mark_eV": -5.7, "upper_mark_eV": -4.5}, "Bi 6s": {"electrons_per_atom": 1.9, "centre_eV": -11.5, "lower_mark_eV": -12.2, "upper_mark_eV": -6.2}, "Bi 6p": {"electrons_per_atom": 4.5, "centre_eV": -3.36, "lower_mark_eV": -6.0, "upper_mark_eV": -1.0}}, "states_at_the_fermi_level_per_eV_per_atom": 0.27, "mean_states_per_eV_per_atom_in_ranges_from_the_fermi_level": {"−1.5 to 0 eV": 0.29, "−0.3 to 0 eV": 0.27, "0 to 0.3 eV": 0.27, "0 to 1.5 eV": 0.33}, "shares_at_the_fermi_level_percent": {"Bi 6p": 24, "Ag 4d": 3, "Bi 6s": 3, "the rest": 70}, "states_at_the_fermi_level_per_eV_per_atom_of_its_element": {"Ag 4d": 0.035, "Bi 6s": 0.029, "Bi 6p": 0.26}}, "ground_state": {"method": "r²SCAN", "program": "our DFT code", "energy_above_hull_meV_per_atom": 150, "magnetic_order": "none"}, "notes_on_the_results": {"notes": ["Within 1.5 eV of the Fermi level the density of states, per eV and atom and averaged over about 0.1 eV, is highest (0.39) at +1.25 eV. Within 1.5 eV of the Fermi level it is lowest (0.25) at −0.35 eV.", "The rest of the states lies in shells that aren't named, such as most elements' outer s, or in no orbital, as between the atoms. At the Fermi level it is so large that the named shells are a poor description. Most metals' empty p shells aren't projected on, so their neighbours' counts and shares take in part of that weight."]}, "run_times": {"this_property": ["Our DFT code, r²SCAN single point with density of states (4 atoms, 576 k-points, 3,136-point k-mesh for the density of states): 39 s on 4 vCPUs (Intel Xeon)."]}}